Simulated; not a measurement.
{"formula": "C9H7CrO3", "space_group": "P-1", "property": "spin–orbit splittings at the band edges", "method": {"name": "r²SCAN with spin–orbit coupling", "program": "dft", "known_error": "In our tests on 11 semiconductors with no atom heavier than tellurium, r²SCAN's split-off energies were typically 5% under the measured ones (in Carrier and Wei, arXiv:cond-mat/0403409), while its gaps are usually too narrow, and its spin splittings have had only one test against measurement (Sakano et al., arXiv:1205.3005)."}, "notes": ["The bands, and so the gap, were made self-consistent with spin–orbit coupling, with no atom moved.", "The crystal has an inversion, which with time reversal keeps every level twofold, so no band's spins are split.", "Coordinates of k are in the reciprocal axes of the conventional cell.", "The remaining notes are on the crystal's structure and ground state.", "In a crystal of molecules, the gap in r²SCAN+rVV10 was typically 35 to 45% narrower than by G₀W₀ in our tests."], "structure": {"cell": {"a": 7.431, "b": 7.645, "c": 8.235, "alpha": 79.33, "beta": 81.12, "gamma": 63.76}, "sites": [["Cr", "2i", 0.0727, 0.3761, 0.1745], ["H", "2i", 0.021, 0.7631, 0.4845], ["H", "2i", 0.1984, 0.7338, 0.9702], ["H", "2i", 0.1905, 0.0055, 0.0453], ["H", "2i", 0.328, 0.5863, 0.6817], ["H", "2i", 0.3674, 0.7879, 0.3864], ["H", "2i", 0.3591, 0.9745, 0.4891], ["H", "2i", 0.4764, 0.9452, 0.285], ["C", "2i", 0.0177, 0.7881, 0.6098], ["C", "2i", 0.0711, 0.364, 0.797], ["C", "2i", 0.0945, 0.0881, 0.1427], ["C", "2i", 0.1103, 0.7743, 0.8657], ["C", "2i", 0.1528, 0.0757, 0.3024], ["C", "2i", 0.1793, 0.6956, 0.7134], ["C", "2i", 0.2264, 0.4035, 0.3095], ["C", "2i", 0.2981, 0.3443, 0.0325], ["C", "2i", 0.3499, 0.9397, 0.3691], ["O", "2i", 0.1546, 0.2059, 0.7611], ["O", "2i", 0.3233, 0.424, 0.3956], ["O", "2i", 0.4522, 0.3121, 0.9571]], "relaxed_in": "r²SCAN+rVV10", "starting_structure": "a measured one from the Crystallography Open Database"}, "values": {"r²SCAN_gap_without_the_coupling_eV": 2.18, "r²SCAN_gap_with_the_coupling_eV": 2.18, "valence_top_at": "near k = (0.04, 0.08, −0.08)", "conduction_bottom_at": "zone-boundary point k = (0.5, 0, 0.5)", "valence_spin_splitting_meV": 0, "valence_spin_splitting_coefficient_α_eV_Å": 0, "conduction_spin_splitting_meV": 0, "conduction_spin_splitting_coefficient_α_eV_Å": 0}, "ground_state": {"method": "r²SCAN+rVV10", "program": "dft", "energy_above_hull_meV_per_atom": 343, "magnetic_order": "none"}, "notes_on_the_results": {"notes": ["Without the coupling, neither edge is a threefold level that lies clear of the other bands, so no split-off energy is given.", "The remaining notes are on the crystal's structure and ground state.", "Its volume ends 7% smaller than in the measured structure from which it began. The calculation leaves out thermal and zero-point expansion."]}, "run_times": {"this_property": ["r²SCAN single point, 2 runs (40 atoms): 6 s (3×3×3 k-mesh) and 15 s (120 k-points) on 16 vCPUs (AMD EPYC).", "r²SCAN single point with band energies, 3 runs (40 atoms, 3×3×3 k-mesh): from 8 s (bands at 15 k-points) to 17 s (bands at 114 k-points) on 16 vCPUs (AMD EPYC), summing to 37 s.", "r²SCAN+SOC single point with band energies (40 atoms, 3×3×3 k-mesh, with a search for the band edges over many further k-points): 20 s on 16 vCPUs (AMD EPYC).", "Together these used 21 vCPU-minutes."]}}